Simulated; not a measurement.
{"series": "Wet etching by peracetic acid, as an oxidant, with 3 further water molecules: Si(SiH₃)(OH)R–SiH₃", "what_changes": "the group R on the centre", "about": "These values are gathered from the members' own records, and the series may have further members that aren't given here. A pair of members is compared in the methods that have both. The methods disagree on it if two put it in opposite orders, each by more than any stated margin, and it's otherwise too close to tell if one is within that margin. Signs are counted likewise. A percentage is null where the mean size is within the margin. Agreement between methods doesn't show that they're right.", "quantities": [{"quantity": "the free-energy barrier at 25 °C, in kJ/mol, as the largest rise from the separate reactants, their complex or an intermediate", "methods_and_checks": ["Each cluster is a free molecule, whose name gives the bond that breaks after a dash, or as atoms 1 and 2 of its SMILES, and one step's rate isn't a film's etch rate. The functionals' values are def2-TZVPD single points by PySCF 2.15.1, in SMD water unless another continuum is named, on B3LYP-D4's structures, which a learned potential proposed, and with B3LYP-D4's vibrations. Any CCSD(T) is Psi4 1.11's DLPNO, with MP2's correction to the basis limit and ωB97M-V's solvation. The separate reactants are the cluster alone, and the etchant with its waters, each at 1 mol/L but for water, which is pure. Every method's barrier is along the path whose top is the lowest found by ωB97M-V, though it may start from a minimum beside that path, and every method's highest free energy is on that same path, which needn't be the lowest by the other methods. These calculations missed their check against measurements. ωB97M-V's barriers are 13 kJ/mol (17%) off on average for molecules in water, and order 49 of 53 clearly different pairs rightly, but its differences are about as far off as the measured ones are large. Against films' etch rates it's 27 kJ/mol (30%) off for Si, Ge and their compounds, and 44 (54%) too low for metals' oxides. It orders only 24 of 35 clear pairs of films rightly, and wrongly makes nitride faster than silica in dilute HF, and Ge slower than Si in H₂O₂.", "In our oxidations by peroxides, ωB97M-V is on average 14 kJ/mol (about 12% of the barrier) above CCSD(T) at 100 highest saddles whose O–O is over 1.7 Å, by up to 49, but on average level with it at 292 shorter ones. So a barrier with a long O–O is probably too high, and its choice between two mechanisms with unlike O–O lengths is unreliable.", "The products' complex is the lowest oxidised form that was found, which may lie further steps beyond the last saddle."], "members": [{"member": "Si(SiH₃)₂(OH)–SiH₃", "note": "Oxidation in several steps.", "ωB97M-V": 87.3, "PBE0-D3(BJ)": 85.9, "LC-ωPBE-D3(BJ)": 104.7, "CCSD(T)": 98.8, "ωB97M-V in C-PCM": 94.8}, {"member": "Si(GeH₃)(SiH₃)(OH)–SiH₃", "note": "Oxidation in several steps.", "ωB97M-V": 92.4, "PBE0-D3(BJ)": 82.7, "r²SCAN-D4": 66.4, "LC-ωPBE-D3(BJ)": 112.3, "ωB97M-V in C-PCM": 100.4}, {"member": "Si(SiH₃)(SnH₃)(OH)–SiH₃", "note": "Oxidation in several steps.", "ωB97M-V": 84.7, "PBE0-D3(BJ)": 69.1, "r²SCAN-D4": 56.8, "LC-ωPBE-D3(BJ)": 106.6, "ωB97M-V in C-PCM": 93.8}, {"member": "Si(SiH₃)(CH₃)(OH)–SiH₃", "note": "Oxidation in several steps.", "ωB97M-V": 101.0, "PBE0-D3(BJ)": 100.7, "r²SCAN-D4": 92.5, "LC-ωPBE-D3(BJ)": 105.5, "ωB97M-V in C-PCM": 103.7}, {"member": "Si(OSiH₃)(SiH₃)(OH)–SiH₃", "note": "Oxidation in several steps.", "ωB97M-V": 79.8, "PBE0-D3(BJ)": 71.2, "LC-ωPBE-D3(BJ)": 97.7, "ωB97M-V in C-PCM": 88.4}, {"member": "Si(BH₃⁻)(SiH₃)(OH)–SiH₃", "note": "Oxidation in one step.", "ωB97M-V": 94.7, "PBE0-D3(BJ)": 84.4, "r²SCAN-D4": 58.1, "LC-ωPBE-D3(BJ)": 110.7, "ωB97M-V in C-PCM": 94.6}, {"member": "Si(SiH₃)(PH₂)(OH)–SiH₃", "note": "Oxidation in several steps.", "ωB97M-V": 88.5, "PBE0-D3(BJ)": 78.0, "r²SCAN-D4": 67.2, "LC-ωPBE-D3(BJ)": 106.2, "ωB97M-V in C-PCM": 96.9}, {"member": "Si(AsH₂)(SiH₃)(OH)–SiH₃", "note": "Oxidation in several steps.", "ωB97M-V": 87.0, "PBE0-D3(BJ)": 76.5, "r²SCAN-D4": 65.5, "LC-ωPBE-D3(BJ)": 103.7, "ωB97M-V in C-PCM": 92.5}]}, {"quantity": "the path's highest free energy above the separate reactants at 25 °C, in kJ/mol", "methods_and_checks": ["Each cluster is a free molecule, whose name gives the bond that breaks after a dash, or as atoms 1 and 2 of its SMILES, and one step's rate isn't a film's etch rate. The functionals' values are def2-TZVPD single points by PySCF 2.15.1, in SMD water unless another continuum is named, on B3LYP-D4's structures, which a learned potential proposed, and with B3LYP-D4's vibrations. Any CCSD(T) is Psi4 1.11's DLPNO, with MP2's correction to the basis limit and ωB97M-V's solvation. The separate reactants are the cluster alone, and the etchant with its waters, each at 1 mol/L but for water, which is pure. Every method's barrier is along the path whose top is the lowest found by ωB97M-V, though it may start from a minimum beside that path, and every method's highest free energy is on that same path, which needn't be the lowest by the other methods. These calculations missed their check against measurements. ωB97M-V's barriers are 13 kJ/mol (17%) off on average for molecules in water, and order 49 of 53 clearly different pairs rightly, but its differences are about as far off as the measured ones are large. Against films' etch rates it's 27 kJ/mol (30%) off for Si, Ge and their compounds, and 44 (54%) too low for metals' oxides. It orders only 24 of 35 clear pairs of films rightly, and wrongly makes nitride faster than silica in dilute HF, and Ge slower than Si in H₂O₂.", "In our oxidations by peroxides, ωB97M-V is on average 14 kJ/mol (about 12% of the barrier) above CCSD(T) at 100 highest saddles whose O–O is over 1.7 Å, by up to 49, but on average level with it at 292 shorter ones. So a barrier with a long O–O is probably too high, and its choice between two mechanisms with unlike O–O lengths is unreliable.", "The products' complex is the lowest oxidised form that was found, which may lie further steps beyond the last saddle."], "members": [{"member": "Si(SiH₃)₂(OH)–SiH₃", "ωB97M-V": 87.3, "PBE0-D3(BJ)": 85.9, "LC-ωPBE-D3(BJ)": 104.7, "CCSD(T)": 98.8, "ωB97M-V in C-PCM": 94.8}, {"member": "Si(GeH₃)(SiH₃)(OH)–SiH₃", "ωB97M-V": 92.4, "PBE0-D3(BJ)": 82.7, "r²SCAN-D4": 66.4, "LC-ωPBE-D3(BJ)": 112.3, "ωB97M-V in C-PCM": 100.4}, {"member": "Si(SiH₃)(SnH₃)(OH)–SiH₃", "ωB97M-V": 84.7, "PBE0-D3(BJ)": 69.1, "r²SCAN-D4": 56.8, "LC-ωPBE-D3(BJ)": 106.6, "ωB97M-V in C-PCM": 93.8}, {"member": "Si(SiH₃)(CH₃)(OH)–SiH₃", "ωB97M-V": 101.0, "PBE0-D3(BJ)": 100.7, "r²SCAN-D4": 92.5, "LC-ωPBE-D3(BJ)": 105.5, "ωB97M-V in C-PCM": 103.7}, {"member": "Si(OSiH₃)(SiH₃)(OH)–SiH₃", "ωB97M-V": 79.8, "PBE0-D3(BJ)": 71.2, "LC-ωPBE-D3(BJ)": 97.7, "ωB97M-V in C-PCM": 88.4}, {"member": "Si(BH₃⁻)(SiH₃)(OH)–SiH₃", "ωB97M-V": 94.7, "PBE0-D3(BJ)": 84.4, "r²SCAN-D4": 58.1, "LC-ωPBE-D3(BJ)": 110.7, "ωB97M-V in C-PCM": 94.6}, {"member": "Si(SiH₃)(PH₂)(OH)–SiH₃", "ωB97M-V": 88.5, "PBE0-D3(BJ)": 78.0, "r²SCAN-D4": 67.2, "LC-ωPBE-D3(BJ)": 106.2, "ωB97M-V in C-PCM": 96.9}, {"member": "Si(AsH₂)(SiH₃)(OH)–SiH₃", "ωB97M-V": 87.0, "PBE0-D3(BJ)": 76.5, "r²SCAN-D4": 65.5, "LC-ωPBE-D3(BJ)": 103.7, "ωB97M-V in C-PCM": 92.5}]}, {"quantity": "the free energy of the whole reaction with the neutral reagent, between separate molecules with no explicit water at 25 °C, in kJ/mol", "methods_and_checks": ["Each cluster is a free molecule, whose name gives the bond that breaks after a dash, or as atoms 1 and 2 of its SMILES, and one step's rate isn't a film's etch rate. The functionals' values are def2-TZVPD single points by PySCF 2.15.1, in SMD water unless another continuum is named, on B3LYP-D4's structures, which a learned potential proposed, and with B3LYP-D4's vibrations. Any CCSD(T) is Psi4 1.11's DLPNO, with MP2's correction to the basis limit and ωB97M-V's solvation. The separate reactants are the cluster alone, and the etchant with its waters, each at 1 mol/L but for water, which is pure.", "Against eight measured equilibria, ωB97M-V's net reactions are 28 kJ/mol (109%) too favourable for the four in which HF replaces a borate's OH, and 6 (47%) off on average for the rest."], "members": [{"member": "Si(SiH₃)₂(OH)–SiH₃", "ωB97M-V": -520.6, "PBE0-D3(BJ)": -490.3, "r²SCAN-D4": -497.4, "LC-ωPBE-D3(BJ)": -510.2, "CCSD(T)": -526.4, "ωB97M-V in C-PCM": -520.9}, {"member": "Si(GeH₃)(SiH₃)(OH)–SiH₃", "ωB97M-V": -522.1, "PBE0-D3(BJ)": -491.8, "r²SCAN-D4": -499.1, "LC-ωPBE-D3(BJ)": -511.8, "CCSD(T)": -527.9, "ωB97M-V in C-PCM": -522.3}, {"member": "Si(SiH₃)(SnH₃)(OH)–SiH₃", "ωB97M-V": -518.4, "PBE0-D3(BJ)": -487.8, "r²SCAN-D4": -494.9, "LC-ωPBE-D3(BJ)": -507.9, "CCSD(T)": -523.1, "ωB97M-V in C-PCM": -518.7}, {"member": "Si(SiH₃)(CH₃)(OH)–SiH₃", "ωB97M-V": -538.2, "PBE0-D3(BJ)": -508.0, "r²SCAN-D4": -516.0, "LC-ωPBE-D3(BJ)": -527.8, "CCSD(T)": -543.9, "ωB97M-V in C-PCM": -538.4}, {"member": "Si(SiH₃)(NH₂)(OH)–SiH₃", "ωB97M-V": -542.9, "PBE0-D3(BJ)": -514.1, "r²SCAN-D4": -523.5, "LC-ωPBE-D3(BJ)": -531.9, "CCSD(T)": -549.8, "ωB97M-V in C-PCM": -543.3}, {"member": "Si(OSiH₃)(SiH₃)(OH)–SiH₃", "ωB97M-V": -549.6, "PBE0-D3(BJ)": -520.6, "r²SCAN-D4": -529.2, "LC-ωPBE-D3(BJ)": -539.2, "CCSD(T)": -556.4, "ωB97M-V in C-PCM": -549.5}, {"member": "Si(BH₃⁻)(SiH₃)(OH)–SiH₃", "ωB97M-V": -526.0, "PBE0-D3(BJ)": -494.9, "r²SCAN-D4": -502.3, "LC-ωPBE-D3(BJ)": -515.6, "CCSD(T)": -530.8, "ωB97M-V in C-PCM": -525.2}, {"member": "Si(SiH₃)(PH₂)(OH)–SiH₃", "ωB97M-V": -528.7, "PBE0-D3(BJ)": -498.8, "r²SCAN-D4": -506.5, "LC-ωPBE-D3(BJ)": -518.4, "CCSD(T)": -534.6, "ωB97M-V in C-PCM": -528.8}, {"member": "Si(AsH₂)(SiH₃)(OH)–SiH₃", "ωB97M-V": -526.2, "PBE0-D3(BJ)": -495.9, "r²SCAN-D4": -503.7, "LC-ωPBE-D3(BJ)": -516.0, "CCSD(T)": -531.7, "ωB97M-V in C-PCM": -526.5}], "agreement": {"margin": 4.0, "all methods": {"on_each_member's_sign": {"agree": 9, "disagree": 0}, "on_each_pair's_order": {"agree": 28, "disagree": 0, "too_close_to_tell": 8}}, "PBE0-D3(BJ) against ωB97M-V": {"on_each_member's_sign": {"agree": 9, "disagree": 0}, "on_each_pair's_order": {"agree": 29, "disagree": 0, "too_close_to_tell": 7}, "mean_difference": 30.1, "mean_absolute_difference_as_percent_of_the_mean_size": 5.7, "mean_absolute_difference_in_changes_between_members_as_percent_of_their_mean_size": 6.6}, "r²SCAN-D4 against ωB97M-V": {"on_each_member's_sign": {"agree": 9, "disagree": 0}, "on_each_pair's_order": {"agree": 29, "disagree": 0, "too_close_to_tell": 7}, "mean_difference": 22.2, "mean_absolute_difference_as_percent_of_the_mean_size": 4.2, "mean_absolute_difference_in_changes_between_members_as_percent_of_their_mean_size": 12.9}, "LC-ωPBE-D3(BJ) against ωB97M-V": {"on_each_member's_sign": {"agree": 9, "disagree": 0}, "on_each_pair's_order": {"agree": 29, "disagree": 0, "too_close_to_tell": 7}, "mean_difference": 10.4, "mean_absolute_difference_as_percent_of_the_mean_size": 2.0, "mean_absolute_difference_in_changes_between_members_as_percent_of_their_mean_size": 1.8}, "CCSD(T) against ωB97M-V": {"on_each_member's_sign": {"agree": 9, "disagree": 0}, "on_each_pair's_order": {"agree": 28, "disagree": 0, "too_close_to_tell": 8}, "mean_difference": -5.77, "mean_absolute_difference_as_percent_of_the_mean_size": 1.1, "mean_absolute_difference_in_changes_between_members_as_percent_of_their_mean_size": 6.9}, "ωB97M-V in C-PCM against ωB97M-V": {"on_each_member's_sign": {"agree": 9, "disagree": 0}, "on_each_pair's_order": {"agree": 29, "disagree": 0, "too_close_to_tell": 7}, "mean_difference": -0.1, "mean_absolute_difference_as_percent_of_the_mean_size": 0.1, "mean_absolute_difference_in_changes_between_members_as_percent_of_their_mean_size": 2.9}}}]}